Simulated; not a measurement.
{"formula": "CaAl2O4", "space_group": "P6_3", "property": "electronic permittivity and Born charges", "method": {"name": "HSE06 perturbation theory, with the ions held, on the structure from r²SCAN", "program": "dft", "known_error": "In our tests of HSE06 on 19 crystals without moments, the electronic permittivity was typically 2% from the measured one, and at worst 35% too low."}, "notes": ["The indices and the reflectance, at normal incidence, hold well below the gap and above the vibrations, and the polarisability is by Clausius and Mossotti's relation. A single permittivity is a mean over directions, and the single index and the reflectance follow from the mean electronic permittivity. The principal indices are listed lowest first, and the birefringence is their spread.", "Tensors have x along a and y in the plane of a and b, and a Born tensor is that of the atom at its site's listed position, with a row for each direction of the field. An element's sites are numbered in the structure's order.", "The structure's stability wasn't tested in HSE06.", "The remaining notes are on the crystal's structure and ground state.", "A real form can lie above another if it is made at high pressure or temperature. DFT can also misrank two forms, as r²SCAN puts rutile above anatase, and hcp Co above bcc.", "The gap in r²SCAN is typically 20 to 30% too narrow, by our tests."], "caution": "The crystal's structure or ground state is in some doubt; see the notes after the results.", "values": {"electronic_permittivity": 2.69, "refractive_index": 1.64, "principal_refractive_indices": [1.629, 1.644, 1.644], "birefringence": 0.015, "reflectance_below_the_gap": 0.059, "electronic_polarisability_Å3_per_formula_unit": 7.68, "electronic_permittivity_tensor": [[2.7, 0, 0], [0, 2.7, 0], [0, 0, 2.65]], "born_charges_e": [{"site": "Ca1", "mean": 2.47, "tensor": [[2.41, 0, 0], [0, 2.41, 0], [0, 0, 2.59]]}, {"site": "Ca2", "mean": 2.39, "tensor": [[2.31, -0.01, 0], [0.01, 2.31, 0], [0, 0, 2.57]]}, {"site": "Ca3", "mean": 2.31, "tensor": [[2.42, 0.02, 0], [-0.02, 2.42, 0], [0, 0, 2.07]]}, {"site": "Al1", "mean": 2.5, "tensor": [[2.52, 0.02, 0.05], [0.06, 2.59, -0.01], [-0.03, -0.04, 2.38]]}, {"site": "Al2", "mean": 2.54, "tensor": [[2.68, 0, -0.05], [-0.02, 2.48, 0.01], [0.05, 0.02, 2.47]]}, {"site": "O1", "mean": -1.87, "tensor": [[-1.98, 0.23, 0.14], [0.21, -2.02, -0.23], [0.14, -0.27, -1.59]]}, {"site": "O2", "mean": -1.87, "tensor": [[-2.14, -0.03, -0.25], [0, -1.8, 0.25], [-0.28, 0.23, -1.66]]}, {"site": "O3", "mean": -1.87, "tensor": [[-1.47, -0.15, -0.01], [-0.15, -1.79, -0.15], [-0.01, -0.11, -2.35]]}, {"site": "O4", "mean": -1.83, "tensor": [[-1.9, -0.19, 0.11], [-0.21, -1.92, -0.33], [0.1, -0.36, -1.67]]}]}, "measured": ["Measured on CaAl2O4 (P21/c): refractive index 1.643 (at 589 nm, single value).", "Measured on CaAl2O4 (P21/c): refractive index 1.643 (at 589 nm).", "Measured on CaAl2O4 (P21/c): size of the birefringence 0.02 (single crystal, at 589 nm)."], "structure": {"cell": {"a": 8.745, "c": 8.094}, "sites": [["Ca", "2a", 0, 0, 0], ["Ca", "2b", "1/3", "2/3", 0.0031], ["Ca", "2b", "1/3", "2/3", 0.5708], ["Al", "6c", 0.0207, 0.3392, 0.705], ["Al", "6c", 0.0278, 0.3419, 0.3118], ["O", "6c", 0.0984, 0.553, 0.787], ["O", "6c", 0.111, 0.2244, 0.8033], ["O", "6c", 0.1216, 0.3837, 0.5092], ["O", "6c", 0.2081, 0.7909, 0.1768]], "relaxed_in": "r²SCAN", "starting_structure": "a calculated one from the Materials Project"}, "ground_state": {"method": "r²SCAN", "program": "dft", "energy_above_hull_meV_per_atom": 20, "magnetic_order": "none"}, "notes_on_the_results": {"notes": ["The remaining notes are on the crystal's structure and ground state.", "The crystal lies 20 meV per atom above another structure of this formula, one from the Materials Project in space group P2_1/m."]}, "run_times": {"this_property": ["HSE06 single point (42 atoms, 2×2×2 k-mesh): 20 s on 16 vCPUs (AMD EPYC).", "HSE06 DFPT permittivity and Born charges with their ground state (42 atoms, 2×2×2 k-mesh): 5.8 min on 32 vCPUs (AMD EPYC).", "Together these used 3.2 vCPU-hours."]}}